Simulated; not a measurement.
{"formula": "LiAl(NH2)4", "space_group": "P2_1/c", "property": "effective masses", "method": {"name": "r²SCAN+rVV10 without spin–orbit coupling or phonons, as the bare bands' conductivity masses, averaged over each edge's carriers at 300 K", "program": "The DFT code and BoltzTraP2 26.3.1", "known_error": "We have no test on bands as narrow as its holes', whose masses depend strongly on the functional, and whose real carriers often hop as small polarons, while in our tests the electrons' masses of 12 semiconductors were 8% off HSE06's."}, "notes": ["A carrier's mass is the harmonic mean over directions.", "The distance to the next band is the least at one k-point, among the states within 0.1 eV of the edge.", "The remaining notes are on the crystal's structure and ground state.", "The gap in r²SCAN+rVV10 is typically 20 to 30% too narrow, by our tests."], "caution": "The crystal's structure or ground state is in some doubt; see the notes after the results.", "values": {"electron_mass_mₑ": 0.5, "electron_masses_by_direction_mₑ": {"at 14° from the normal to the ab plane": 0.53, "across that direction": 0.49}, "electron_mass_within_layers_mₑ": 0.5, "electron_density_of_states_mass_mₑ": 0.49, "effective_density_of_conduction_states_at_300_K_per_cm3": 8.7e+18, "conduction_bottom_at": "Γ", "distance_to_the_next_conduction_band_eV": 1.46, "hole_mass_mₑ": 11, "hole_masses_by_direction_mₑ": {"along a": 5.4, "normal to the ab plane": 20, "along b": 24}, "hole_mass_within_layers_mₑ": 14, "hole_density_of_states_mass_mₑ": 9.9, "effective_density_of_valence_states_at_300_K_per_cm3": 7.8e+20, "valence_top_at": "Γ", "distance_to_the_next_valence_band_eV": 0.0}, "structure": {"cell": {"a": 7.173, "b": 7.07, "c": 11.601, "beta": 126.99}, "sites": [["Li", "4e", 0.1507, 0.0384, 0.3772], ["Al", "4e", 0.3631, 0.7373, 0.3569], ["N", "4e", 0.2063, 0.5404, 0.2252], ["N", "4e", 0.2578, 0.7409, 0.969], ["N", "4e", 0.2618, 0.5381, 0.75], ["N", "4e", 0.3113, 0.2382, 0.017], ["H", "4e", 0.1023, 0.6953, 0.4274], ["H", "4e", 0.1421, 0.5592, 0.6422], ["H", "4e", 0.2088, 0.5474, 0.1385], ["H", "4e", 0.2368, 0.2498, 0.5686], ["H", "4e", 0.2461, 0.115, 0.9605], ["H", "4e", 0.2525, 0.0942, 0.7633], ["H", "4e", 0.3657, 0.7203, 0.5742], ["H", "4e", 0.3913, 0.038, 0.2605]], "relaxed_in": "r²SCAN+rVV10", "starting_structure": "a calculated one from the Open Quantum Materials Database"}, "ground_state": {"method": "r²SCAN+rVV10", "program": "dft", "energy_above_hull_meV_per_atom": 0, "magnetic_order": "none"}, "notes_on_the_results": {"notes": ["The remaining notes are on the crystal's structure and ground state.", "Learned potentials relaxed some other structures of this formula and put them higher, and DFT didn't calculate them, so one may still be lower."]}, "run_times": {"this_property": ["r²SCAN+rVV10 single point with band energies, 6 runs (56 atoms, 24 k-points): from 5 s (bands at 1 k-point) to 51 s (bands at 320 k-points) on 16 vCPUs, summing to 1.9 min.", "BoltzTraP2, band interpolation and Boltzmann transport (56 atoms, 10 bands, 388 irreducible k-points): 8 s on 4 vCPUs (Intel Xeon).", "Together these used 31 vCPU-minutes."]}}